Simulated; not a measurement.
{"formula": "Ba2Pd", "space_group": "P6_3mc", "property": "orbital make-up of the electronic states", "method": {"name": "r²SCAN+rVV10, with Löwdin's projections of the states", "program": "our DFT code", "known_error": "In our tests on 61 crystals, our DFT code and VASP agreed within 0.05 eV on a centre and 1 point on a share nine times in ten, but another choice of orbitals often changes a share by 10 to 60% of itself, and typically moves a centre by 0.1 eV, or by 0.3 for an early metal's d and 0.7 for a metal's p."}, "notes": ["Our DFT code projects the states on free atoms' orbitals, made orthogonal by Löwdin's method, and our own script averages over energy, so counts and shares are approximate.", "A shell's centre is the mean energy of the middle 80% of its filled states, over all its element's atoms, and its marks are the means around their 10% and 90% points. Its count includes its share of the bonds, so a formally empty shell has one too.", "Energies are from the Fermi level, and states are counted down to −12 eV, or −17 for Ba 5p. A shell may have gaps between its marks, so its centre is a mean and needn't be a level. Weight in a distant band can pull a mark far out, and the centre too.", "Densities of states are of both spins, and are converged to about 5%, except beside narrow peaks and in dips. Those at the Fermi level are averaged over about 0.1 eV, so beside a steep edge they take in its tail.", "The rest of the states lies in shells that aren't named, such as most elements' outer s, or in no orbital, as between the atoms. Most metals' empty p shells aren't projected on, so their neighbours' counts and shares take in part of that weight.", "The empty d shell of Ba is projected on for the shares, and not for the counts.", "The d shell of Ba is wide enough to take in part of the neighbours' states, so its weight at the Fermi level can be too high.", "These states are calculated without spin–orbit coupling, which would split Ba 5p."], "structure": {"cell": {"a": 4.567, "c": 14.919}, "sites": [["Ba", "2a", 0, 0, 0], ["Ba", "2b", "1/3", "2/3", 0.2302], ["Pd", "2b", "1/3", "2/3", 0.6149]], "relaxed_in": "r²SCAN+rVV10", "starting_structure": "a calculated one from the Open Quantum Materials Database"}, "values": {"filled_shells": {"Ba 5p": {"electrons_per_atom": 6.0, "centre_eV": -14.3, "lower_mark_eV": -14.5, "upper_mark_eV": -14.2}, "Pd 4d": {"electrons_per_atom": 9.7, "centre_eV": -3.0, "lower_mark_eV": -3.2, "upper_mark_eV": -2.8}}, "states_at_the_fermi_level_per_eV_per_atom": 0.43, "mean_states_per_eV_per_atom_in_ranges_from_the_fermi_level": {"−1.5 to 0 eV": 0.43, "−0.3 to 0 eV": 0.34, "0 to 0.3 eV": 0.76, "0 to 1.5 eV": 1.32}, "shares_at_the_fermi_level_percent": {"Ba 5d": 68, "Pd 4d": 2, "the rest": 30}, "states_at_the_fermi_level_per_eV_per_atom_of_its_element": {"Ba 5d": 0.44, "Pd 4d": 0.023}}, "ground_state": {"method": "r²SCAN+rVV10", "program": "our DFT code", "energy_above_hull_meV_per_atom": 0, "magnetic_order": "none"}, "notes_on_the_results": {"notes": ["Within 1.5 eV of the Fermi level the density of states, per eV and atom and averaged over about 0.1 eV, is highest (2.20) at +1.05 eV. Within 1.5 eV of the Fermi level it is lowest (0.10) at −1.35 eV."]}, "run_times": {"this_property": ["Our DFT code, r²SCAN+rVV10 single point with density of states, 2 runs (6 atoms, 243 k-points, 1,445-point k-mesh for the density of states): 32 to 37 s each on 16 vCPUs (Intel Xeon).", "Of these, the runs added for the analysis of the shells (methods run: r²SCAN+rVV10) used 9.9 vCPU-minutes.", "Of these, the runs added for the analysis of the Fermi level (methods run: r²SCAN+rVV10) used 8.5 vCPU-minutes.", "A calculation may also rest on runs that weren't added for it."]}}